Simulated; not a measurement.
{"what": "The least recoil energy that knocks Cl off a surface, as in sputtering and in the ion step of plasma atomic layer etching", "surface": "bare TiN(100), then modified (added Cl: 12 in the cell, or 16.8 per nm²)", "kick": "It's given to the Cl atom, along the outward normal.", "series": "Other records change the material, its ending, the modifier, its coverage, the kicked atoms or the angle.", "method": "Born–Oppenheimer molecular dynamics in plane-wave PAW DFT, with r²SCAN in VASP, a cutoff of 400 eV and no dipole correction. It has a shifted 2×2 mesh, Gaussian smearing of 0.2 eV, whose free energy it follows, and the PAW files Cl, N and Ti_pv.", "search": "The kicked atoms are given one common velocity, and the rest start still, at 0 K. Velocity Verlet moves them on VASP's forces, with no thermostat and a time step that keeps each move under about 0.1 Å. As bonds stretch, the electrons are solved again from spin-polarised starts, and a lower state is taken. A trial near the threshold then goes back to about where that state became the lower. The energy that it still gains is added to the outward motion of the kicked atoms and their ligands. A trial ends once the leading atom has turned back, or has come clear, with whatever it carries, by 2.5 Å more than the covalent radii's sum and at least 4 Å, or by 0.8 Å less once it's over the whole slab and pulled by under 0.2 eV/Å. One that does neither in 1.6 ps or 700 steps, or that nears the slab's next image, counts as not leaving. One that is clear counts as leaving if it has energy to spare. That is its kinetic energy along the normal, less the binding that remains and the numerical drift of the total energy, of which a hot molecule, or one with atoms that weren't kicked, is charged only its rise's share. The binding comes from the slab and the fragment calculated apart, each neutral and as it stands. Kicks are tried until one that takes it off and one that doesn't lie within 6%. That assumes that a stronger kick never does less, which can fail where the atom runs into others or can take them with it. Where that seemed likely, a weaker kick was tried too.", "limits": "This is one site and one direction, and counts only the first flight. What leaves is taken to be neutral, and the electrons stay in their lowest state that was found. Their total spin is free to change, which a real flight may be too quick for, and would then cost more. There are no vibrations, which would spread the threshold, and no spin–orbit coupling, which would lower it for a heavy open-shell atom. It isn't the ion energy at which sputtering begins, since an ion passes on only part of its energy, and that has to be turned outwards.", "check_against_measurements": "Three thresholds in r²SCAN were checked against electron-beam damage. A threshold's largest part is the energy to free an atom, which was checked by 24 elements' cohesive energies, without zero-point or spin–orbit terms. In r²SCAN those are a mean of 0.36 eV (6%) off, and the differences between elements 0.51 eV (25%), of which 94% have the right sign. The three thresholds meet the marks that were set beforehand, and those differences miss theirs, of 20%. Neither check has a surface of this sort, so it's unchecked.", "slab": "Ti₃₂Cl₁₂N₃₂, over 71 Å². The slab was cut from the bulk crystal, with 4 atomic layers. The lowest 2 are held at the bulk's places. The modified layer is the lowest, in r²SCAN+rVV10 in our DFT code, of those that learned potentials proposed after 13,247 trial structures. A plasma leaves a layer that is less ordered, and often thicker. Its lattice is r²SCAN+rVV10's, from our DFT code. Its free atoms were relaxed in r²SCAN in VASP, to a largest force of 0.03 eV/Å.", "the_kicked_atoms": {"about": "In r²SCAN, before the kick. Bonds are judged by distance, up to 1.25 times the covalent radii's sum, but none is counted between a compound's cations, and only one for an H on a non-metal. Bader's charges scatter by about 0.1 e between like atoms.", "kicked_mass_Da": 35.5, "depth_of_the_Cl_under_the_highest_atom_Å": 0.0, "bonds_to_the_rest_Å": {"Cl–Ti": [2.2]}, "Bader_charges_e": {"the_kicked_Cl": -0.47, "mean_of_the_atoms_that_hold_it": {"Ti": 1.97}}}, "trials_in_r²SCAN": [{"kick_eV": 0.4978, "outcome": "Cl₄Ti leaves", "after_fs": 1072, "steps_calculated": 383, "highest_rise_Å": 3.58, "kinetic_energy_along_the_normal_eV": 0.17, "binding_that_remains_eV": 0.1, "spare_eV": 0.09, "drift_of_the_total_energy_%_of_the_kick": -22.9}, {"kick_eV": 0.6864, "outcome": "Cl₄Ti leaves", "after_fs": 889, "steps_calculated": 318, "highest_rise_Å": 4.3, "kinetic_energy_along_the_normal_eV": 0.28, "binding_that_remains_eV": 0.08, "spare_eV": 0.21, "drift_of_the_total_energy_%_of_the_kick": -11.1}, {"kick_eV": 0.9464, "outcome": "Cl₄Ti leaves", "after_fs": 642, "steps_calculated": 230, "highest_rise_Å": 3.94, "kinetic_energy_along_the_normal_eV": 0.4, "binding_that_remains_eV": 0.11, "spare_eV": 0.3, "drift_of_the_total_energy_%_of_the_kick": -5.6}, {"kick_eV": 1.305, "outcome": "Cl₄Ti leaves", "after_fs": 581, "steps_calculated": 208, "highest_rise_Å": 4.12, "kinetic_energy_along_the_normal_eV": 0.48, "binding_that_remains_eV": 0.13, "spare_eV": 0.36, "drift_of_the_total_energy_%_of_the_kick": -2.5}, {"kick_eV": 1.8, "outcome": "Cl₄Ti leaves", "after_fs": 488, "steps_calculated": 175, "highest_rise_Å": 3.91, "kinetic_energy_along_the_normal_eV": 0.58, "binding_that_remains_eV": 0.1, "spare_eV": 0.49, "drift_of_the_total_energy_%_of_the_kick": -2.9}, {"kick_eV": 2.482, "outcome": "Cl₄Ti leaves", "after_fs": 465, "steps_calculated": 167, "highest_rise_Å": 4.54, "kinetic_energy_along_the_normal_eV": 0.78, "binding_that_remains_eV": 0.08, "spare_eV": 0.71, "drift_of_the_total_energy_%_of_the_kick": -0.7}, {"kick_eV": 3.422, "outcome": "Cl₄Ti leaves", "after_fs": 470, "steps_calculated": 170, "highest_rise_Å": 5.11, "kinetic_energy_along_the_normal_eV": 0.94, "binding_that_remains_eV": 0.23, "spare_eV": 0.72, "gained_by_changes_of_spin_state_eV": 0.02, "drift_of_the_total_energy_%_of_the_kick": -0.5}, {"kick_eV": 4.239, "outcome": "Cl₄Ti leaves", "after_fs": 388, "steps_calculated": 143, "highest_rise_Å": 4.12, "kinetic_energy_along_the_normal_eV": 0.95, "binding_that_remains_eV": 0.16, "spare_eV": 0.79, "gained_by_changes_of_spin_state_eV": 0.01, "drift_of_the_total_energy_%_of_the_kick": -0.3}, {"kick_eV": 4.718, "outcome": "Cl₄Ti leaves", "after_fs": 407, "steps_calculated": 152, "highest_rise_Å": 4.11, "kinetic_energy_along_the_normal_eV": 0.86, "binding_that_remains_eV": 0.16, "spare_eV": 0.71, "gained_by_changes_of_spin_state_eV": 0.02, "drift_of_the_total_energy_%_of_the_kick": -0.6}, {"kick_eV": 4.977, "outcome": "Cl₄Ti leaves", "after_fs": 460, "steps_calculated": 171, "highest_rise_Å": 4.21, "kinetic_energy_along_the_normal_eV": 0.8, "binding_that_remains_eV": 0.18, "spare_eV": 0.64, "gained_by_changes_of_spin_state_eV": 0.08, "drift_of_the_total_energy_%_of_the_kick": -1.1}, {"kick_eV": 5.251, "outcome": "Cl leaves", "after_fs": 108, "steps_calculated": 45, "highest_rise_Å": 3.44, "kinetic_energy_along_the_normal_eV": 0.67, "binding_that_remains_eV": 0.64, "spare_eV": 0.07, "gained_by_changes_of_spin_state_eV": 0.02, "drift_of_the_total_energy_%_of_the_kick": -0.7}, {"kick_eV": 5.948, "outcome": "Cl leaves", "after_fs": 84, "steps_calculated": 39, "highest_rise_Å": 3.38, "kinetic_energy_along_the_normal_eV": 1.69, "binding_that_remains_eV": 0.63, "spare_eV": 1.07, "gained_by_changes_of_spin_state_eV": 0.03, "drift_of_the_total_energy_%_of_the_kick": -0.2}], "the_slowest_flight_that_left": {"about": "In r²SCAN, after the kick of 0.4978 eV. The rise, the kinetic energy and the pull are along the normal, for the centre of mass of the kicked atoms with any ligands that hung on them, less any that have broken away. Their moment is that within the PAW spheres, which hold only part of it.", "columns": ["fs", "rise_Å", "kinetic_energy_eV", "the_cell's_potential_energy_eV", "pull_back_eV_per_Å", "moment_μB"], "rows": [[50.1, 0.51, 0.02, 0.16, 0.28, 0.0], [226.94, 1.01, 0.12, 0.22, -0.58, 0.0], [313.95, 1.51, 0.12, 0.19, 0.94, 0.0], [437.46, 2.0, 0.06, 0.05, -0.23, 0.0], [563.77, 2.51, 0.09, 0.03, -0.98, 0.0], [709.73, 3.01, 0.04, 0.0, -0.36, 0.0], [939.9, 3.5, 0.0, -0.05, 0.49, 0.0]], "hardest_pull_eV_per_Å": 1.36, "at_a_rise_of_Å": 0.38, "as_Cl₄Ti_comes_clear": {"angle_from_the_normal_deg": 11, "kinetic_energy_of_its_sideways_motion_eV": 0.01, "kinetic_energy_of_its_rotation_and_vibration_eV": 0.14, "kinetic_energy_of_the_slab_eV": 0.09, "largest_move_of_an_atom_of_the_slab_Å": 0.55}}, "tests_of_the_method": {"The frozen removal energy in r²SCAN on a shifted 4×4 mesh": {"eV": 3.76, "difference_eV": -0.27, "difference_%": -6.7}}, "structure": {"about": "In Å, with atoms counted from 0.", "cell": [[8.449, 0.0, 0.0], [0.0, 8.449, 0.0], [0.0, 0.0, 26.1]], "symbols": ["Ti", "Ti", "Ti", "Ti", "Ti", "Ti", "Ti", "Ti", "N", "N", "N", "N", "N", "N", "N", "N", "Ti", "Ti", "Ti", "Ti", "Ti", "Ti", "Ti", "Ti", "N", "N", "N", "N", "N", "N", "N", "N", "Ti", "Ti", "Ti", "Ti", "Ti", "Ti", "Ti", "Ti", "N", "N", "N", "N", "N", "N", "N", "N", "Ti", "Ti", "Ti", "Ti", "Ti", "Ti", "Ti", "Ti", "N", "N", "N", "N", "N", "N", "N", "N", "Cl", "Cl", "Cl", "Cl", "Cl", "Cl", "Cl", "Cl", "Cl", "Cl", "Cl", "Cl"], "positions": [[2.112, 4.224, 2.0], [4.224, 6.336, 2.0], [2.112, 0.0, 2.0], [4.224, 2.112, 2.0], [6.336, 4.224, 2.0], [0.0, 6.336, 2.0], [6.336, 0.0, 2.0], [0.0, 2.112, 2.0], [4.224, 4.224, 2.0], [6.336, 6.336, 2.0], [4.224, 0.0, 2.0], [6.336, 2.112, 2.0], [0.0, 4.224, 2.0], [2.112, 6.336, 2.0], [0.0, 0.0, 2.0], [2.112, 2.112, 2.0], [4.224, 4.224, 4.112], [6.336, 6.336, 4.112], [4.224, 0.0, 4.112], [6.336, 2.112, 4.112], [0.0, 4.224, 4.112], [2.112, 6.336, 4.112], [0.0, 0.0, 4.112], [2.112, 2.112, 4.112], [6.336, 4.224, 4.112], [0.0, 6.336, 4.112], [6.336, 0.0, 4.112], [0.0, 2.112, 4.112], [2.112, 4.224, 4.112], [4.224, 6.336, 4.112], [2.112, 0.0, 4.112], [4.224, 2.112, 4.112], [6.305, 4.196, 6.44], [-0.013, 6.331, 6.344], [6.344, 0.023, 6.357], [-0.034, 2.113, 6.356], [2.13, 4.224, 6.328], [4.231, 6.308, 6.34], [2.111, 0.005, 6.335], [4.258, 2.145, 6.392], [-0.018, 4.218, 6.278], [2.112, 6.336, 6.3], [0.002, 0.0, 6.293], [2.114, 2.119, 6.264], [4.221, 4.229, 6.189], [6.329, 6.326, 6.279], [4.232, 0.007, 6.276], [6.339, 2.112, 6.193], [-0.088, 4.124, 8.553], [2.15, 6.266, 8.501], [-0.021, 0.032, 8.609], [2.178, 2.248, 8.494], [-3.207, 7.705, 12.77], [6.183, 6.286, 8.552], [4.311, 0.094, 8.494], [1.579, 4.055, 12.514], [1.947, 4.234, 8.281], [4.214, 6.495, 8.296], [2.099, -0.024, 8.359], [4.086, 1.984, 8.225], [6.468, 4.377, 8.279], [0.035, 6.357, 8.359], [6.357, -0.166, 8.284], [0.148, 2.106, 8.292], [3.636, 4.082, 13.282], [0.684, 5.74, 13.593], [-5.231, 7.981, 13.51], [-2.489, 6.201, 14.205], [0.794, 2.412, 13.728], [-0.332, 3.927, 10.898], [-2.569, 6.105, 10.975], [-0.095, 8.572, 10.814], [2.427, 2.454, 10.809], [-2.152, 9.431, 13.573], [4.775, 0.563, 10.781], [2.356, -2.448, 10.797]], "held_atoms": [0, 1, 2, 3, 4, 5, 6, 7, 8, 9, 10, 11, 12, 13, 14, 15, 16, 17, 18, 19, 20, 21, 22, 23, 24, 25, 26, 27, 28, 29, 30, 31], "kicked_atoms": [67], "direction_of_the_kick": [0, 0, 1], "moves_of_over_0.2_Å_by_the_end_of_the_trial_at_0.4978_eV": {"Ti 52": [-0.24, -0.44, 4.32], "Ti 53": [0.09, 0.01, -0.23], "Ti 54": [0.05, -0.06, 0.19], "Ti 55": [-0.05, 0.24, -0.04], "Cl 64": [-0.08, 0.49, 0.05], "Cl 65": [-0.27, 0.18, -0.11], "Cl 66": [0.24, 0.69, 3.89], "Cl 67": [-1.6, -0.96, 3.56], "Cl 68": [0.07, 0.18, -0.09], "Cl 69": [-0.11, 0.24, -0.04], "Cl 70": [-0.17, 1.08, 4.08], "Cl 73": [0.27, -1.61, 4.87], "Cl 74": [-0.05, -0.54, 0.08]}}, "run_times": ["r²SCAN relaxation in VASP (76 atoms): 2,236 s on 32 vCPUs (Intel Xeon).", "single point in VASP (r²SCAN), 16 runs (71 to 76 atoms): 311 to 9,698 s each on 32 vCPUs (AMD EPYC, Intel Xeon).", "single points of a free atom or molecule in VASP, in several spin states (r²SCAN), 11 runs (1 to 5 atoms): 31 to 876 s each on 16 vCPUs (AMD EPYC, Intel Xeon).", "a leg of a r²SCAN trajectory in VASP, 33 runs (76 atoms): 930 to 9,229 s each on 32 vCPUs (AMD EPYC, Intel Xeon).", "single points in VASP (r²SCAN, r²SCAN+rVV10, PBEsol, RPBE), 2 runs (75 to 76 atoms): 577 to 1,037 s each on 32 vCPUs (AMD EPYC).", "single points of a free atom or molecule in VASP, in several spin states (r²SCAN, r²SCAN+rVV10, PBEsol, RPBE) (1 atoms): 41 s on 16 vCPUs (AMD EPYC).", "r²SCAN single point in VASP, with Bader's charges by critic2 (76 atoms): 238 s on 32 vCPUs (AMD EPYC)."]}